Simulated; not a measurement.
{"series": "On CuCl₂(001), one Cu atom takes 2 of an anionic ligand in exchange for the surface's halide", "what_changes": "the ligand", "about": "These values are gathered from the members' own records, and the series may have further members that aren't given here. A pair of members is compared in the methods that have both. The methods disagree on it if two put it in opposite orders, each by more than any stated margin, and it's otherwise too close to tell if one is within that margin. Signs are counted likewise. A percentage is null where the mean size is within the margin. Agreement between methods doesn't show that they're right.", "quantities": [{"quantity": "the energy to take up the last ligand from its acid, in eV", "methods_and_checks": ["A model of a step in thermal atomic layer etching. Materials and reagents are varied systematically, so this pair needn't be a known or workable etch. Each value is the energy of its equation's right side less the left, so a large positive one is a very unfavourable step. What isn't in square brackets is a gas. Each gas is the one written molecule, though some would condense or form dimers, as those of Al and Ga do strongly. Plane-wave PAW DFT, with no zero-point terms. Learned potentials proposed the structures, r²SCAN+rVV10 converged them, and any other method is a single point on those. RPBE has no dispersion term, so can put a state that dispersion binds, as it does a large adsorbed molecule, far too high. This sort missed our check against the temperatures at which chlorosilanes and TiCl₄ begin to etch fluoride powders, which tests only an order. Over 17 cases, the energy of an atom's whole removal from one flat face in r²SCAN+rVV10 put 28 of 38 like pairs (74%) in the measured order, where the mark was 75% and chance gives 50%. Those cases rest on seven slabs, and no other ligand or sort of surface was tested. With two or more ligands on the atom, one search alone can miss a far lower form. "], "members": [{"member": "Br", "note": "[Cu with 1 Br] + HBr → [Cu with 2 Br] + HCl. With 2 Br, 1 Br lies under the surface, and no way there was calculated. So that state's energy isn't that of binding on top. RPBE and rev-vdW-DF2 are less sure here.", "r²SCAN+rVV10": -0.14, "HSE06-D3(BJ)": -0.2, "rev-vdW-DF2": -0.15, "RPBE": -0.11}, {"member": "CF₃COO", "note": "[Cu with 1 CF₃COO] + CF₃COOH → [Cu with 2 CF₃COO] + HCl. RPBE and rev-vdW-DF2 are less sure here.", "r²SCAN+rVV10": 0.42, "HSE06-D3(BJ)": 0.65, "rev-vdW-DF2": 0.56, "RPBE": 1.07}, {"member": "CH₃", "note": "[Cu with 1 CH₃] + CH₄ → [Cu with 2 CH₃] + HCl. On the surface the Cu ion changes its valence. In the surface with 1 CH₃ on its Cu atom and 1 Cl fewer, the gap has all but closed in r²SCAN+rVV10, and the methods can differ much over that. In the surface with 2 CH₃ on its Cu atom and 2 Cl fewer, the gap has all but closed in r²SCAN+rVV10, and the methods can differ much over that. By a learned potential, the surface with 2 CH₃ on its Cu atom and 2 Cl fewer is metastable by about 1.9 eV. HSE06-D3(BJ), RPBE and rev-vdW-DF2 are less sure here. Its own record lists a doubt.", "r²SCAN+rVV10": 1.46, "HSE06-D3(BJ)": 1.6, "rev-vdW-DF2": 1.32, "RPBE": 1.23}, {"member": "CH₃COO", "note": "[Cu with 1 CH₃COO] + CH₃COOH → [Cu with 2 CH₃COO] + HCl. RPBE and rev-vdW-DF2 are less sure here.", "r²SCAN+rVV10": 0.41, "HSE06-D3(BJ)": 0.56, "rev-vdW-DF2": 0.53, "RPBE": 1.02}, {"member": "C₂H₅", "note": "[Cu with 1 C₂H₅] + C₂H₆ → [Cu with 2 C₂H₅] + HCl. On the surface the Cu ion changes its valence. In the surface with 1 C₂H₅ on its Cu atom and 1 Cl fewer, the gap has all but closed in r²SCAN+rVV10, and the methods can differ much over that. In the surface with 2 C₂H₅ on its Cu atom and 2 Cl fewer, the gap has all but closed in r²SCAN+rVV10, and the methods can differ much over that. By a learned potential, the surface with 2 C₂H₅ on its Cu atom and 2 Cl fewer is metastable by about 2.0 eV. HSE06-D3(BJ), RPBE and rev-vdW-DF2 are less sure here. Its own record lists a doubt.", "r²SCAN+rVV10": 1.54, "HSE06-D3(BJ)": 1.7, "rev-vdW-DF2": 1.39, "RPBE": 1.55}, {"member": "H", "note": "[Cu with 1 H] + H₂ → [Cu with 2 H] + HCl. On the surface the Cu ion changes its valence. By a learned potential, the surface with 2 H on its Cu atom and 2 Cl fewer is metastable by about 1.1 eV. HSE06-D3(BJ), RPBE and rev-vdW-DF2 are less sure here. Its own record lists a doubt.", "r²SCAN+rVV10": 0.31, "HSE06-D3(BJ)": 0.33, "rev-vdW-DF2": 0.23, "RPBE": -0.3}, {"member": "HCOO", "note": "[Cu with 1 HCOO] + HCOOH → [Cu with 2 HCOO] + HCl. By a learned potential, the surface with 2 HCOO on its Cu atom and 2 Cl fewer is metastable by about 2.3 eV. RPBE and rev-vdW-DF2 are less sure here.", "r²SCAN+rVV10": 0.45, "HSE06-D3(BJ)": 0.61, "rev-vdW-DF2": 0.61, "RPBE": 0.93}, {"member": "I", "note": "[Cu with 1 I] + HI → [Cu with 2 I] + HCl. With 2 I, 1 I lies under the surface, and no way there was calculated. So that state's energy isn't that of binding on top. HSE06-D3(BJ), RPBE and rev-vdW-DF2 are less sure here.", "r²SCAN+rVV10": -0.12, "HSE06-D3(BJ)": -0.29, "rev-vdW-DF2": -1.43, "RPBE": -1.04}, {"member": "Me₂amd", "note": "[Cu with 1 Me₂amd] + H(Me₂amd) → [Cu with 2 Me₂amd] + HCl. On the surface one Me₂amd is more a radical than an anion. On the surface CuC₈H₁₈N₄ is held as a cation, with a Bader charge of +0.9. With 2 Me₂amd, the Cu atom has moved 5.6 Å from its site, and is already partly removed. On the surface the Cu ion changes its valence. In the surface with 2 Me₂amd on its Cu atom and 2 Cl fewer, the gap has all but closed in r²SCAN+rVV10, and the methods can differ much over that. Me₂amd is N,N'-dimethylacetamidinate. By a learned potential, the surface with 2 Me₂amd on its Cu atom and 2 Cl fewer is metastable by about 1.3 eV. HSE06-D3(BJ), RPBE and rev-vdW-DF2 are less sure here. Its own record lists a doubt.", "r²SCAN+rVV10": 0.39, "HSE06-D3(BJ)": 1.08, "rev-vdW-DF2": -0.19, "RPBE": -0.03}, {"member": "NH₂", "note": "[Cu with 1 NH₂] + NH₃ → [Cu with 2 NH₂] + HCl. With 1 NH₂, 1 NH₂ lies under the surface, and no way there was calculated. So that state's energy isn't that of binding on top. In r²SCAN+rVV10 another spin of the surface lies within 0.3 eV, which the other methods didn't calculate and may prefer. With 2 NH₂, 1 NH₂ lies under the surface, and no way there was calculated. So that state's energy isn't that of binding on top. In the surface with 2 NH₂ on its Cu atom and 2 Cl fewer, the gap has all but closed in r²SCAN+rVV10, and the methods can differ much over that. HSE06-D3(BJ), RPBE and rev-vdW-DF2 are less sure here. Its own record lists a doubt.", "r²SCAN+rVV10": 0.61, "HSE06-D3(BJ)": 0.66, "RPBE": 0.44}, {"member": "NMe₂", "note": "[Cu with 1 NMe₂] + HNMe₂ → [Cu with 2 NMe₂] + HCl. In r²SCAN+rVV10 another spin of the surface lies within 0.3 eV, which the other methods didn't calculate and may prefer. In the surface with 2 NMe₂ on its Cu atom and 2 Cl fewer, the gap has all but closed in r²SCAN+rVV10, and the methods can differ much over that. NMe₂ is dimethylamide. By a learned potential, the surface with 2 NMe₂ on its Cu atom and 2 Cl fewer is metastable by about 0.6 eV. HSE06-D3(BJ), RPBE and rev-vdW-DF2 are less sure here. Its own record lists a doubt.", "r²SCAN+rVV10": 1.01, "HSE06-D3(BJ)": 1.17, "rev-vdW-DF2": 0.67, "RPBE": 1.23}, {"member": "OCH₃", "note": "[Cu with 1 OCH₃] + CH₃OH → [Cu with 2 OCH₃] + HCl. With 2 OCH₃, 1 OCH₃ lies under the surface, and no way there was calculated. So that state's energy isn't that of binding on top. HSE06-D3(BJ), RPBE and rev-vdW-DF2 are less sure here.", "r²SCAN+rVV10": 0.48, "HSE06-D3(BJ)": 0.67, "RPBE": 0.44}, {"member": "OH", "note": "[Cu with 1 OH] + H₂O → [Cu with 2 OH] + HCl. With 2 OH, 1 OH lies under the surface, and no way there was calculated. So that state's energy isn't that of binding on top. RPBE and rev-vdW-DF2 are less sure here. Its own record lists a doubt.", "r²SCAN+rVV10": 0.47, "HSE06-D3(BJ)": 0.56, "rev-vdW-DF2": 0.51, "RPBE": 0.39}, {"member": "OiPr", "note": "[Cu with 1 OiPr] + iPrOH → [Cu with 2 OiPr] + HCl. OiPr is isopropoxide. By a learned potential, the surface with 2 OiPr on its Cu atom and 2 Cl fewer is metastable by about 1.5 eV. HSE06-D3(BJ), RPBE and rev-vdW-DF2 are less sure here.", "r²SCAN+rVV10": 1.01, "HSE06-D3(BJ)": 1.06, "rev-vdW-DF2": 0.88, "RPBE": 1.47}, {"member": "SCH₃", "note": "[Cu with 1 SCH₃] + CH₃SH → [Cu with 2 SCH₃] + HCl. RPBE and rev-vdW-DF2 are less sure here.", "r²SCAN+rVV10": -0.22, "HSE06-D3(BJ)": -0.2, "rev-vdW-DF2": -0.34, "RPBE": 0.0}, {"member": "acac", "note": "[Cu with 1 acac] + Hacac → [Cu with 2 acac] + HCl. On the surface CuC₁₀H₁₄O₄ is held as a cation, with a Bader charge of +0.8. With 2 acac, the Cu atom has moved 4.6 Å from its site, and is already partly removed. On the surface the Cu ion changes its valence. In the surface with 2 acac on its Cu atom and 2 Cl fewer, the gap has all but closed in r²SCAN+rVV10, and the methods can differ much over that. acac is acetylacetonate. By a learned potential, the surface with 2 acac on its Cu atom and 2 Cl fewer is metastable by about 0.2 eV. HSE06-D3(BJ), RPBE and rev-vdW-DF2 are less sure here. Its own record lists a doubt.", "r²SCAN+rVV10": 0.41, "HSE06-D3(BJ)": 1.4, "rev-vdW-DF2": -0.16, "RPBE": 0.28}, {"member": "acnac", "note": "[Cu with 1 acnac] + Hacnac → [Cu with 2 acnac] + HCl. On the surface CuC₁₀H₁₆N₂O₂ is held as a cation, with a Bader charge of +0.9. With 2 acnac, the Cu atom has moved 4.6 Å from its site, and is already partly removed. On the surface the Cu ion changes its valence. In the surface with 2 acnac on its Cu atom and 2 Cl fewer, the gap has all but closed in r²SCAN+rVV10, and the methods can differ much over that. acnac is 4-iminopent-2-en-2-olate. HSE06-D3(BJ), RPBE and rev-vdW-DF2 are less sure here. Its own record lists a doubt.", "r²SCAN+rVV10": 0.01, "HSE06-D3(BJ)": 0.92, "rev-vdW-DF2": -0.07, "RPBE": 0.08}, {"member": "dmae", "note": "[Cu with 1 dmae] + Hdmae → [Cu with 2 dmae] + HCl. On the surface one dmae is more a radical than an anion. In the surface with 2 dmae on its Cu atom and 2 Cl fewer, the gap has all but closed in r²SCAN+rVV10, and the methods can differ much over that. dmae is 2-dimethylaminoethoxide. HSE06-D3(BJ), RPBE and rev-vdW-DF2 are less sure here. Its own record lists a doubt.", "r²SCAN+rVV10": 0.71, "HSE06-D3(BJ)": 0.92, "rev-vdW-DF2": 0.52, "RPBE": 0.97}, {"member": "hfac", "note": "[Cu with 1 hfac] + Hhfac → [Cu with 2 hfac] + HCl. With 2 hfac, the Cu atom has moved 4.7 Å from its site, and is already partly removed. In the surface with 2 hfac on its Cu atom and 2 Cl fewer, the gap has all but closed in r²SCAN+rVV10, and the methods can differ much over that. hfac is hexafluoroacetylacetonate. HSE06-D3(BJ), RPBE and rev-vdW-DF2 are less sure here. Its own record lists a doubt.", "r²SCAN+rVV10": 0.22, "HSE06-D3(BJ)": 0.49, "rev-vdW-DF2": -0.18, "RPBE": 0.84}, {"member": "tfac", "note": "[Cu with 1 tfac] + Htfac → [Cu with 2 tfac] + HCl. On the surface CuC₁₀H₈O₄F₆ is held as a cation, with a Bader charge of +0.4. With 2 tfac, the Cu atom has moved 4.6 Å from its site, and is already partly removed. In the surface with 2 tfac on its Cu atom and 2 Cl fewer, the gap has all but closed in r²SCAN+rVV10, and the methods can differ much over that. tfac is trifluoroacetylacetonate. RPBE and rev-vdW-DF2 are less sure here. Its own record lists a doubt.", "r²SCAN+rVV10": 0.59, "HSE06-D3(BJ)": 1.27, "rev-vdW-DF2": 0.11}]}, {"quantity": "the energy for the atom to leave with its ligands, in eV", "methods_and_checks": ["A model of a step in thermal atomic layer etching. Materials and reagents are varied systematically, so this pair needn't be a known or workable etch. Each value is the energy of its equation's right side less the left, so a large positive one is a very unfavourable step. What isn't in square brackets is a gas. Each gas is the one written molecule, though some would condense or form dimers, as those of Al and Ga do strongly. Plane-wave PAW DFT, with no zero-point terms. Learned potentials proposed the structures, r²SCAN+rVV10 converged them, and any other method is a single point on those. RPBE has no dispersion term, so can put a state that dispersion binds, as it does a large adsorbed molecule, far too high. This sort missed our check against the temperatures at which chlorosilanes and TiCl₄ begin to etch fluoride powders, which tests only an order. Over 17 cases, the energy of an atom's whole removal from one flat face in r²SCAN+rVV10 put 28 of 38 like pairs (74%) in the measured order, where the mark was 75% and chance gives 50%. Those cases rest on seven slabs, and no other ligand or sort of surface was tested. With two or more ligands on the atom, one search alone can miss a far lower form. "], "members": [{"member": "Br", "note": "[Cu with 2 Br] → [vacancy] + CuBr₂. With 2 Br, 1 Br lies under the surface, and no way there was calculated. So that state's energy isn't that of binding on top. HSE06-D3(BJ), RPBE and rev-vdW-DF2 are less sure here.", "r²SCAN+rVV10": 3.41, "HSE06-D3(BJ)": 3.65, "rev-vdW-DF2": 2.64, "RPBE": 0.99}, {"member": "CF₃COO", "note": "[Cu with 2 CF₃COO] → [vacancy] + Cu(CF₃COO)₂. HSE06-D3(BJ), RPBE and rev-vdW-DF2 are less sure here.", "r²SCAN+rVV10": 2.72, "HSE06-D3(BJ)": 2.52, "rev-vdW-DF2": 1.96, "RPBE": -0.41}, {"member": "CH₃", "note": "[Cu with 2 CH₃] → [vacancy] + Cu(CH₃)₂. On the surface the Cu ion changes its valence. In the surface with 2 CH₃ on its Cu atom and 2 Cl fewer, the gap has all but closed in r²SCAN+rVV10, and the methods can differ much over that. By a learned potential, the surface with 2 CH₃ on its Cu atom and 2 Cl fewer is metastable by about 1.9 eV. HSE06-D3(BJ), RPBE and rev-vdW-DF2 are less sure here. Its own record lists a doubt.", "r²SCAN+rVV10": 3.47, "HSE06-D3(BJ)": 2.93, "rev-vdW-DF2": 3.19, "RPBE": 1.65}, {"member": "CH₃COO", "note": "[Cu with 2 CH₃COO] → [vacancy] + Cu(CH₃COO)₂. HSE06-D3(BJ), RPBE and rev-vdW-DF2 are less sure here.", "r²SCAN+rVV10": 2.68, "HSE06-D3(BJ)": 2.6, "rev-vdW-DF2": 1.94, "RPBE": -0.38}, {"member": "C₂H₅", "note": "[Cu with 2 C₂H₅] → [vacancy] + Cu(C₂H₅)₂. On the surface the Cu ion changes its valence. In the surface with 2 C₂H₅ on its Cu atom and 2 Cl fewer, the gap has all but closed in r²SCAN+rVV10, and the methods can differ much over that. By a learned potential, the surface with 2 C₂H₅ on its Cu atom and 2 Cl fewer is metastable by about 2.0 eV. HSE06-D3(BJ), RPBE and rev-vdW-DF2 are less sure here. Its own record lists a doubt.", "r²SCAN+rVV10": 3.63, "HSE06-D3(BJ)": 3.13, "rev-vdW-DF2": 3.33, "RPBE": 1.45}, {"member": "H", "note": "[Cu with 2 H] → [vacancy] + CuH₂. On the surface the Cu ion changes its valence. By a learned potential, the surface with 2 H on its Cu atom and 2 Cl fewer is metastable by about 1.1 eV. HSE06-D3(BJ), RPBE and rev-vdW-DF2 are less sure here. Its own record lists a doubt.", "r²SCAN+rVV10": 4.73, "HSE06-D3(BJ)": 4.44, "rev-vdW-DF2": 4.41, "RPBE": 3.71}, {"member": "HCOO", "note": "[Cu with 2 HCOO] → [vacancy] + Cu(HCOO)₂. By a learned potential, the surface with 2 HCOO on its Cu atom and 2 Cl fewer is metastable by about 2.3 eV. HSE06-D3(BJ), RPBE and rev-vdW-DF2 are less sure here.", "r²SCAN+rVV10": 2.63, "HSE06-D3(BJ)": 2.59, "rev-vdW-DF2": 1.98, "RPBE": 0.15}, {"member": "I", "note": "[Cu with 2 I] → [vacancy] + CuI₂. With 2 I, 1 I lies under the surface, and no way there was calculated. So that state's energy isn't that of binding on top. HSE06-D3(BJ), RPBE and rev-vdW-DF2 are less sure here.", "r²SCAN+rVV10": 3.05, "HSE06-D3(BJ)": 3.45, "rev-vdW-DF2": 3.68, "RPBE": 1.52}, {"member": "Me₂amd", "note": "[Cu with 2 Me₂amd] → [vacancy] + Cu(Me₂amd)₂. On the surface CuC₈H₁₈N₄ is held as a cation, with a Bader charge of +0.9. With 2 Me₂amd, the Cu atom has moved 5.6 Å from its site, and is already partly removed. On the surface the Cu ion changes its valence. In the surface with 2 Me₂amd on its Cu atom and 2 Cl fewer, the gap has all but closed in r²SCAN+rVV10, and the methods can differ much over that. By a learned potential, the surface with 2 Me₂amd on its Cu atom and 2 Cl fewer is metastable by about 1.3 eV. HSE06-D3(BJ), RPBE and rev-vdW-DF2 are less sure here. Its own record lists a doubt.", "r²SCAN+rVV10": 2.49, "HSE06-D3(BJ)": 1.7, "rev-vdW-DF2": 2.68, "RPBE": 0.66}, {"member": "NH₂", "note": "[Cu with 2 NH₂] → [vacancy] + Cu(NH₂)₂. In r²SCAN+rVV10 another spin of the surface lies within 0.3 eV, which the other methods didn't calculate and may prefer. With 2 NH₂, 1 NH₂ lies under the surface, and no way there was calculated. So that state's energy isn't that of binding on top. In the surface with 2 NH₂ on its Cu atom and 2 Cl fewer, the gap has all but closed in r²SCAN+rVV10, and the methods can differ much over that. HSE06-D3(BJ), RPBE and rev-vdW-DF2 are less sure here. Its own record lists a doubt.", "r²SCAN+rVV10": 3.9, "HSE06-D3(BJ)": 4.07, "rev-vdW-DF2": 3.21, "RPBE": 1.8}, {"member": "NMe₂", "note": "[Cu with 2 NMe₂] → [vacancy] + Cu(NMe₂)₂. In r²SCAN+rVV10 another spin of the surface lies within 0.3 eV, which the other methods didn't calculate and may prefer. In the surface with 2 NMe₂ on its Cu atom and 2 Cl fewer, the gap has all but closed in r²SCAN+rVV10, and the methods can differ much over that. By a learned potential, the surface with 2 NMe₂ on its Cu atom and 2 Cl fewer is metastable by about 0.6 eV. HSE06-D3(BJ), RPBE and rev-vdW-DF2 are less sure here. Its own record lists a doubt.", "r²SCAN+rVV10": 2.77, "HSE06-D3(BJ)": 2.8, "rev-vdW-DF2": 2.31, "RPBE": -0.18}, {"member": "OCH₃", "note": "[Cu with 2 OCH₃] → [vacancy] + Cu(OCH₃)₂. With 2 OCH₃, 1 OCH₃ lies under the surface, and no way there was calculated. So that state's energy isn't that of binding on top. HSE06-D3(BJ), RPBE and rev-vdW-DF2 are less sure here.", "r²SCAN+rVV10": 4.17, "HSE06-D3(BJ)": 4.22, "rev-vdW-DF2": 3.29, "RPBE": 1.71}, {"member": "OH", "note": "[Cu with 2 OH] → [vacancy] + Cu(OH)₂. With 2 OH, 1 OH lies under the surface, and no way there was calculated. So that state's energy isn't that of binding on top. HSE06-D3(BJ), RPBE and rev-vdW-DF2 are less sure here. Its own record lists a doubt.", "r²SCAN+rVV10": 4.18, "HSE06-D3(BJ)": 4.28, "rev-vdW-DF2": 3.24, "RPBE": 2.03}, {"member": "OiPr", "note": "[Cu with 2 OiPr] → [vacancy] + Cu(OiPr)₂. By a learned potential, the surface with 2 OiPr on its Cu atom and 2 Cl fewer is metastable by about 1.5 eV. HSE06-D3(BJ), RPBE and rev-vdW-DF2 are less sure here.", "r²SCAN+rVV10": 3.18, "HSE06-D3(BJ)": 3.45, "rev-vdW-DF2": 2.47, "RPBE": 0.04}, {"member": "SCH₃", "note": "[Cu with 2 SCH₃] → [vacancy] + Cu(SCH₃)₂. HSE06-D3(BJ), RPBE and rev-vdW-DF2 are less sure here.", "r²SCAN+rVV10": 4.07, "HSE06-D3(BJ)": 4.3, "rev-vdW-DF2": 3.44, "RPBE": 1.3}, {"member": "acac", "note": "[Cu with 2 acac] → [vacancy] + Cu(acac)₂. On the surface CuC₁₀H₁₄O₄ is held as a cation, with a Bader charge of +0.8. With 2 acac, the Cu atom has moved 4.6 Å from its site, and is already partly removed. On the surface the Cu ion changes its valence. In the surface with 2 acac on its Cu atom and 2 Cl fewer, the gap has all but closed in r²SCAN+rVV10, and the methods can differ much over that. By a learned potential, the surface with 2 acac on its Cu atom and 2 Cl fewer is metastable by about 0.2 eV. HSE06-D3(BJ), RPBE and rev-vdW-DF2 are less sure here. Its own record lists a doubt.", "r²SCAN+rVV10": 1.56, "HSE06-D3(BJ)": 0.69, "rev-vdW-DF2": 1.78, "RPBE": -0.03}, {"member": "acnac", "note": "[Cu with 2 acnac] → [vacancy] + Cu(acnac)₂. On the surface CuC₁₀H₁₆N₂O₂ is held as a cation, with a Bader charge of +0.9. With 2 acnac, the Cu atom has moved 4.6 Å from its site, and is already partly removed. On the surface the Cu ion changes its valence. In the surface with 2 acnac on its Cu atom and 2 Cl fewer, the gap has all but closed in r²SCAN+rVV10, and the methods can differ much over that. HSE06-D3(BJ), RPBE and rev-vdW-DF2 are less sure here. Its own record lists a doubt.", "r²SCAN+rVV10": 2.03, "HSE06-D3(BJ)": 1.27, "rev-vdW-DF2": 2.23, "RPBE": 0.31}, {"member": "dmae", "note": "[Cu with 2 dmae] → [vacancy] + Cu(dmae)₂. On the surface one dmae is more a radical than an anion. In the surface with 2 dmae on its Cu atom and 2 Cl fewer, the gap has all but closed in r²SCAN+rVV10, and the methods can differ much over that. HSE06-D3(BJ), RPBE and rev-vdW-DF2 are less sure here. Its own record lists a doubt.", "r²SCAN+rVV10": 2.64, "HSE06-D3(BJ)": 2.61, "rev-vdW-DF2": 2.32, "RPBE": 0.29}, {"member": "hfac", "note": "[Cu with 2 hfac] → [vacancy] + Cu(hfac)₂. With 2 hfac, the Cu atom has moved 4.7 Å from its site, and is already partly removed. In the surface with 2 hfac on its Cu atom and 2 Cl fewer, the gap has all but closed in r²SCAN+rVV10, and the methods can differ much over that. HSE06-D3(BJ), RPBE and rev-vdW-DF2 are less sure here. Its own record lists a doubt.", "r²SCAN+rVV10": 1.21, "HSE06-D3(BJ)": 0.98, "rev-vdW-DF2": 1.31, "RPBE": -1.06}, {"member": "tfac", "note": "[Cu with 2 tfac] → [vacancy] + Cu(tfac)₂. On the surface CuC₁₀H₈O₄F₆ is held as a cation, with a Bader charge of +0.4. With 2 tfac, the Cu atom has moved 4.6 Å from its site, and is already partly removed. In the surface with 2 tfac on its Cu atom and 2 Cl fewer, the gap has all but closed in r²SCAN+rVV10, and the methods can differ much over that. HSE06-D3(BJ), RPBE and rev-vdW-DF2 are less sure here. Its own record lists a doubt.", "r²SCAN+rVV10": 1.27, "HSE06-D3(BJ)": 0.78, "rev-vdW-DF2": 1.41, "RPBE": -0.52}], "agreement": {"margin": 0.03, "all methods but RPBE": {"on_each_member's_sign": {"agree": 20, "disagree": 0}, "on_each_pair's_order": {"agree": 150, "disagree": 36, "too_close_to_tell": 4}}, "all methods": {"on_each_member's_sign": {"agree": 14, "disagree": 5, "too_close_to_tell": 1}, "on_each_pair's_order": {"agree": 136, "disagree": 50, "too_close_to_tell": 4}}, "HSE06-D3(BJ) against r²SCAN+rVV10": {"on_each_member's_sign": {"agree": 20, "disagree": 0}, "on_each_pair's_order": {"agree": 171, "disagree": 13, "too_close_to_tell": 6}, "mean_difference": -0.167, "mean_absolute_difference_as_percent_of_the_mean_size": 10.6, "mean_absolute_difference_in_changes_between_members_as_percent_of_their_mean_size": 38.6}, "rev-vdW-DF2 against r²SCAN+rVV10": {"on_each_member's_sign": {"agree": 20, "disagree": 0}, "on_each_pair's_order": {"agree": 157, "disagree": 26, "too_close_to_tell": 7}, "mean_difference": -0.349, "mean_absolute_difference_as_percent_of_the_mean_size": 16.6, "mean_absolute_difference_in_changes_between_members_as_percent_of_their_mean_size": 45.1}, "RPBE against r²SCAN+rVV10": {"on_each_member's_sign": {"agree": 14, "disagree": 5, "too_close_to_tell": 1}, "on_each_pair's_order": {"agree": 155, "disagree": 31, "too_close_to_tell": 4}, "mean_difference": -2.24, "mean_absolute_difference_as_percent_of_the_mean_size": 74.9, "mean_absolute_difference_in_changes_between_members_as_percent_of_their_mean_size": 59.2}}}, {"quantity": "the energy of the whole removal from this site, in eV", "methods_and_checks": ["A model of a step in thermal atomic layer etching. Materials and reagents are varied systematically, so this pair needn't be a known or workable etch. Each value is the energy of its equation's right side less the left, so a large positive one is a very unfavourable step. What isn't in square brackets is a gas. Each gas is the one written molecule, though some would condense or form dimers, as those of Al and Ga do strongly. Plane-wave PAW DFT, with no zero-point terms. Learned potentials proposed the structures, r²SCAN+rVV10 converged them, and any other method is a single point on those. RPBE has no dispersion term, so can put a state that dispersion binds, as it does a large adsorbed molecule, far too high. This sort missed our check against the temperatures at which chlorosilanes and TiCl₄ begin to etch fluoride powders, which tests only an order. Over 17 cases, the energy of an atom's whole removal from one flat face in r²SCAN+rVV10 put 28 of 38 like pairs (74%) in the measured order, where the mark was 75% and chance gives 50%. Those cases rest on seven slabs, and no other ligand or sort of surface was tested. With two or more ligands on the atom, one search alone can miss a far lower form. "], "members": [{"member": "Br", "note": "[surface] + 2 HBr → [vacancy] + CuBr₂ + 2 HCl. HSE06-D3(BJ), RPBE and rev-vdW-DF2 are less sure here.", "r²SCAN+rVV10": 3.14, "HSE06-D3(BJ)": 3.26, "rev-vdW-DF2": 2.34, "RPBE": 0.8}, {"member": "CF₃COO", "note": "[surface] + 2 CF₃COOH → [vacancy] + Cu(CF₃COO)₂ + 2 HCl. HSE06-D3(BJ), RPBE and rev-vdW-DF2 are less sure here.", "r²SCAN+rVV10": 3.74, "HSE06-D3(BJ)": 3.95, "rev-vdW-DF2": 3.22, "RPBE": 1.84}, {"member": "CH₃", "note": "[surface] + 2 CH₄ → [vacancy] + Cu(CH₃)₂ + 2 HCl. HSE06-D3(BJ), RPBE and rev-vdW-DF2 are less sure here. Its own record lists a doubt.", "r²SCAN+rVV10": 6.7, "HSE06-D3(BJ)": 6.8, "rev-vdW-DF2": 5.7, "RPBE": 4.19}, {"member": "CH₃COO", "note": "[surface] + 2 CH₃COOH → [vacancy] + Cu(CH₃COO)₂ + 2 HCl. HSE06-D3(BJ), RPBE and rev-vdW-DF2 are less sure here.", "r²SCAN+rVV10": 3.59, "HSE06-D3(BJ)": 3.81, "rev-vdW-DF2": 3.07, "RPBE": 1.73}, {"member": "C₂H₅", "note": "[surface] + 2 C₂H₆ → [vacancy] + Cu(C₂H₅)₂ + 2 HCl. HSE06-D3(BJ), RPBE and rev-vdW-DF2 are less sure here. Its own record lists a doubt.", "r²SCAN+rVV10": 6.63, "HSE06-D3(BJ)": 6.78, "rev-vdW-DF2": 5.61, "RPBE": 4.21}, {"member": "H", "note": "[surface] + 2 H₂ → [vacancy] + CuH₂ + 2 HCl. HSE06-D3(BJ), RPBE and rev-vdW-DF2 are less sure here. Its own record lists a doubt.", "r²SCAN+rVV10": 6.1, "HSE06-D3(BJ)": 6.01, "rev-vdW-DF2": 5.16, "RPBE": 3.5}, {"member": "HCOO", "note": "[surface] + 2 HCOOH → [vacancy] + Cu(HCOO)₂ + 2 HCl. HSE06-D3(BJ), RPBE and rev-vdW-DF2 are less sure here.", "r²SCAN+rVV10": 3.72, "HSE06-D3(BJ)": 3.94, "rev-vdW-DF2": 3.21, "RPBE": 1.84}, {"member": "I", "note": "[surface] + 2 HI → [vacancy] + CuI₂ + 2 HCl. HSE06-D3(BJ), RPBE and rev-vdW-DF2 are less sure here.", "r²SCAN+rVV10": 2.74, "HSE06-D3(BJ)": 2.86, "rev-vdW-DF2": 1.94, "RPBE": 0.39}, {"member": "Me₂amd", "note": "[surface] + 2 H(Me₂amd) → [vacancy] + Cu(Me₂amd)₂ + 2 HCl. HSE06-D3(BJ), RPBE and rev-vdW-DF2 are less sure here. Its own record lists a doubt.", "r²SCAN+rVV10": 4.16, "HSE06-D3(BJ)": 4.24, "rev-vdW-DF2": 3.57, "RPBE": 2.32}, {"member": "NH₂", "note": "[surface] + 2 NH₃ → [vacancy] + Cu(NH₂)₂ + 2 HCl. HSE06-D3(BJ), RPBE and rev-vdW-DF2 are less sure here. Its own record lists a doubt.", "r²SCAN+rVV10": 5.05, "HSE06-D3(BJ)": 5.32, "rev-vdW-DF2": 4.11, "RPBE": 2.67}, {"member": "NMe₂", "note": "[surface] + 2 HNMe₂ → [vacancy] + Cu(NMe₂)₂ + 2 HCl. HSE06-D3(BJ), RPBE and rev-vdW-DF2 are less sure here. Its own record lists a doubt.", "r²SCAN+rVV10": 4.61, "HSE06-D3(BJ)": 4.98, "rev-vdW-DF2": 3.66, "RPBE": 2.36}, {"member": "OCH₃", "note": "[surface] + 2 CH₃OH → [vacancy] + Cu(OCH₃)₂ + 2 HCl. HSE06-D3(BJ), RPBE and rev-vdW-DF2 are less sure here.", "r²SCAN+rVV10": 4.92, "HSE06-D3(BJ)": 5.3, "rev-vdW-DF2": 4.0, "RPBE": 2.59}, {"member": "OH", "note": "[surface] + 2 H₂O → [vacancy] + Cu(OH)₂ + 2 HCl. HSE06-D3(BJ), RPBE and rev-vdW-DF2 are less sure here. Its own record lists a doubt.", "r²SCAN+rVV10": 5.12, "HSE06-D3(BJ)": 5.41, "rev-vdW-DF2": 4.24, "RPBE": 2.75}, {"member": "OiPr", "note": "[surface] + 2 iPrOH → [vacancy] + Cu(OiPr)₂ + 2 HCl. HSE06-D3(BJ), RPBE and rev-vdW-DF2 are less sure here.", "r²SCAN+rVV10": 4.81, "HSE06-D3(BJ)": 5.2, "rev-vdW-DF2": 3.94, "RPBE": 2.64}, {"member": "SCH₃", "note": "[surface] + 2 CH₃SH → [vacancy] + Cu(SCH₃)₂ + 2 HCl. HSE06-D3(BJ), RPBE and rev-vdW-DF2 are less sure here.", "r²SCAN+rVV10": 3.58, "HSE06-D3(BJ)": 3.83, "rev-vdW-DF2": 2.7, "RPBE": 1.24}, {"member": "acac", "note": "[surface] + 2 Hacac → [vacancy] + Cu(acac)₂ + 2 HCl. HSE06-D3(BJ), RPBE and rev-vdW-DF2 are less sure here. Its own record lists a doubt.", "r²SCAN+rVV10": 3.1, "HSE06-D3(BJ)": 3.35, "rev-vdW-DF2": 2.69, "RPBE": 1.45}, {"member": "acnac", "note": "[surface] + 2 Hacnac → [vacancy] + Cu(acnac)₂ + 2 HCl. HSE06-D3(BJ), RPBE and rev-vdW-DF2 are less sure here. Its own record lists a doubt.", "r²SCAN+rVV10": 3.01, "HSE06-D3(BJ)": 3.25, "rev-vdW-DF2": 2.57, "RPBE": 1.41}, {"member": "dmae", "note": "[surface] + 2 Hdmae → [vacancy] + Cu(dmae)₂ + 2 HCl. HSE06-D3(BJ), RPBE and rev-vdW-DF2 are less sure here. Its own record lists a doubt.", "r²SCAN+rVV10": 3.44, "HSE06-D3(BJ)": 3.81, "rev-vdW-DF2": 2.94, "RPBE": 2.1}, {"member": "hfac", "note": "[surface] + 2 Hhfac → [vacancy] + Cu(hfac)₂ + 2 HCl. HSE06-D3(BJ), RPBE and rev-vdW-DF2 are less sure here. Its own record lists a doubt.", "r²SCAN+rVV10": 2.86, "HSE06-D3(BJ)": 3.13, "rev-vdW-DF2": 2.48, "RPBE": 1.26}, {"member": "tfac", "note": "[surface] + 2 Htfac → [vacancy] + Cu(tfac)₂ + 2 HCl. HSE06-D3(BJ), RPBE and rev-vdW-DF2 are less sure here. Its own record lists a doubt.", "r²SCAN+rVV10": 3.02, "HSE06-D3(BJ)": 3.27, "rev-vdW-DF2": 2.63, "RPBE": 1.41}], "agreement": {"margin": 0.03, "all methods but RPBE": {"on_each_member's_sign": {"agree": 20, "disagree": 0}, "on_each_pair's_order": {"agree": 178, "disagree": 5, "too_close_to_tell": 7}}, "all methods": {"on_each_member's_sign": {"agree": 20, "disagree": 0}, "on_each_pair's_order": {"agree": 171, "disagree": 12, "too_close_to_tell": 7}}, "HSE06-D3(BJ) against r²SCAN+rVV10": {"on_each_member's_sign": {"agree": 20, "disagree": 0}, "on_each_pair's_order": {"agree": 180, "disagree": 1, "too_close_to_tell": 9}, "mean_difference": 0.223, "mean_absolute_difference_as_percent_of_the_mean_size": 5.5, "mean_absolute_difference_in_changes_between_members_as_percent_of_their_mean_size": 9.4}, "rev-vdW-DF2 against r²SCAN+rVV10": {"on_each_member's_sign": {"agree": 20, "disagree": 0}, "on_each_pair's_order": {"agree": 181, "disagree": 5, "too_close_to_tell": 4}, "mean_difference": -0.713, "mean_absolute_difference_as_percent_of_the_mean_size": 17.0, "mean_absolute_difference_in_changes_between_members_as_percent_of_their_mean_size": 19.0}, "RPBE against r²SCAN+rVV10": {"on_each_member's_sign": {"agree": 20, "disagree": 0}, "on_each_pair's_order": {"agree": 172, "disagree": 12, "too_close_to_tell": 6}, "mean_difference": -2.07, "mean_absolute_difference_as_percent_of_the_mean_size": 49.2, "mean_absolute_difference_in_changes_between_members_as_percent_of_their_mean_size": 30.4}}}, {"quantity": "the energy of the whole removal from the bulk crystal, in eV", "methods_and_checks": ["A model of a step in thermal atomic layer etching. Materials and reagents are varied systematically, so this pair needn't be a known or workable etch. Each value is the energy of its equation's right side less the left, so a large positive one is a very unfavourable step. What isn't in square brackets is a gas. Each gas is the one written molecule, though some would condense or form dimers, as those of Al and Ga do strongly. Plane-wave PAW DFT, with no zero-point terms. Learned potentials proposed the structures, r²SCAN+rVV10 converged them, and any other method is a single point on those. RPBE has no dispersion term, so can put a state that dispersion binds, as it does a large adsorbed molecule, far too high. This sort missed our check against the temperatures at which chlorosilanes and TiCl₄ begin to etch fluoride powders, which tests only an order. Over 17 cases, the energy of an atom's whole removal from one flat face in r²SCAN+rVV10 put 28 of 38 like pairs (74%) in the measured order, where the mark was 75% and chance gives 50%. Those cases rest on seven slabs, and no other ligand or sort of surface was tested. With two or more ligands on the atom, one search alone can miss a far lower form. "], "members": [{"member": "Br", "note": "[Cu's share of the crystal] + 2 HBr → CuBr₂ + 2 HCl. rev-vdW-DF2 is less sure here.", "r²SCAN+rVV10": 1.58, "HSE06-D3(BJ)": 1.66, "rev-vdW-DF2": 1.11, "RPBE": 0.07}, {"member": "CF₃COO", "note": "[Cu's share of the crystal] + 2 CF₃COOH → Cu(CF₃COO)₂ + 2 HCl.", "r²SCAN+rVV10": 2.19, "HSE06-D3(BJ)": 2.36, "rev-vdW-DF2": 2.0, "RPBE": 1.12}, {"member": "CH₃", "note": "[Cu's share of the crystal] + 2 CH₄ → Cu(CH₃)₂ + 2 HCl. Its own record lists a doubt.", "r²SCAN+rVV10": 5.15, "HSE06-D3(BJ)": 5.2, "rev-vdW-DF2": 4.47, "RPBE": 3.47}, {"member": "CH₃COO", "note": "[Cu's share of the crystal] + 2 CH₃COOH → Cu(CH₃COO)₂ + 2 HCl.", "r²SCAN+rVV10": 2.04, "HSE06-D3(BJ)": 2.22, "rev-vdW-DF2": 1.84, "RPBE": 1.0}, {"member": "C₂H₅", "note": "[Cu's share of the crystal] + 2 C₂H₆ → Cu(C₂H₅)₂ + 2 HCl. Its own record lists a doubt.", "r²SCAN+rVV10": 5.07, "HSE06-D3(BJ)": 5.18, "rev-vdW-DF2": 4.38, "RPBE": 3.48}, {"member": "H", "note": "[Cu's share of the crystal] + 2 H₂ → CuH₂ + 2 HCl. Its own record lists a doubt.", "r²SCAN+rVV10": 4.55, "HSE06-D3(BJ)": 4.41, "rev-vdW-DF2": 3.94, "RPBE": 2.78}, {"member": "HCOO", "note": "[Cu's share of the crystal] + 2 HCOOH → Cu(HCOO)₂ + 2 HCl.", "r²SCAN+rVV10": 2.16, "HSE06-D3(BJ)": 2.34, "rev-vdW-DF2": 1.98, "RPBE": 1.12}, {"member": "I", "note": "[Cu's share of the crystal] + 2 HI → CuI₂ + 2 HCl. rev-vdW-DF2 is less sure here.", "r²SCAN+rVV10": 1.19, "HSE06-D3(BJ)": 1.26, "rev-vdW-DF2": 0.71, "RPBE": -0.33}, {"member": "Me₂amd", "note": "[Cu's share of the crystal] + 2 H(Me₂amd) → Cu(Me₂amd)₂ + 2 HCl. Its own record lists a doubt.", "r²SCAN+rVV10": 2.61, "HSE06-D3(BJ)": 2.64, "rev-vdW-DF2": 2.34, "RPBE": 1.59}, {"member": "NH₂", "note": "[Cu's share of the crystal] + 2 NH₃ → Cu(NH₂)₂ + 2 HCl. Its own record lists a doubt.", "r²SCAN+rVV10": 3.49, "HSE06-D3(BJ)": 3.72, "rev-vdW-DF2": 2.88, "RPBE": 1.95}, {"member": "NMe₂", "note": "[Cu's share of the crystal] + 2 HNMe₂ → Cu(NMe₂)₂ + 2 HCl. Its own record lists a doubt.", "r²SCAN+rVV10": 3.05, "HSE06-D3(BJ)": 3.39, "rev-vdW-DF2": 2.44, "RPBE": 1.63}, {"member": "OCH₃", "note": "[Cu's share of the crystal] + 2 CH₃OH → Cu(OCH₃)₂ + 2 HCl.", "r²SCAN+rVV10": 3.37, "HSE06-D3(BJ)": 3.7, "rev-vdW-DF2": 2.78, "RPBE": 1.87}, {"member": "OH", "note": "[Cu's share of the crystal] + 2 H₂O → Cu(OH)₂ + 2 HCl. Its own record lists a doubt.", "r²SCAN+rVV10": 3.57, "HSE06-D3(BJ)": 3.81, "rev-vdW-DF2": 3.01, "RPBE": 2.02}, {"member": "OiPr", "note": "[Cu's share of the crystal] + 2 iPrOH → Cu(OiPr)₂ + 2 HCl.", "r²SCAN+rVV10": 3.26, "HSE06-D3(BJ)": 3.6, "rev-vdW-DF2": 2.71, "RPBE": 1.91}, {"member": "SCH₃", "note": "[Cu's share of the crystal] + 2 CH₃SH → Cu(SCH₃)₂ + 2 HCl.", "r²SCAN+rVV10": 2.03, "HSE06-D3(BJ)": 2.24, "rev-vdW-DF2": 1.47, "RPBE": 0.51}, {"member": "acac", "note": "[Cu's share of the crystal] + 2 Hacac → Cu(acac)₂ + 2 HCl. Its own record lists a doubt.", "r²SCAN+rVV10": 1.55, "HSE06-D3(BJ)": 1.75, "rev-vdW-DF2": 1.47, "RPBE": 0.73}, {"member": "acnac", "note": "[Cu's share of the crystal] + 2 Hacnac → Cu(acnac)₂ + 2 HCl. Its own record lists a doubt.", "r²SCAN+rVV10": 1.45, "HSE06-D3(BJ)": 1.66, "rev-vdW-DF2": 1.34, "RPBE": 0.69}, {"member": "dmae", "note": "[Cu's share of the crystal] + 2 Hdmae → Cu(dmae)₂ + 2 HCl. Its own record lists a doubt.", "r²SCAN+rVV10": 1.89, "HSE06-D3(BJ)": 2.21, "rev-vdW-DF2": 1.72, "RPBE": 1.37}, {"member": "hfac", "note": "[Cu's share of the crystal] + 2 Hhfac → Cu(hfac)₂ + 2 HCl. Its own record lists a doubt.", "r²SCAN+rVV10": 1.31, "HSE06-D3(BJ)": 1.53, "rev-vdW-DF2": 1.25, "RPBE": 0.53}, {"member": "tfac", "note": "[Cu's share of the crystal] + 2 Htfac → Cu(tfac)₂ + 2 HCl. Its own record lists a doubt.", "r²SCAN+rVV10": 1.47, "HSE06-D3(BJ)": 1.67, "rev-vdW-DF2": 1.41, "RPBE": 0.68}], "agreement": {"margin": 0.03, "all methods but RPBE": {"on_each_member's_sign": {"agree": 20, "disagree": 0}, "on_each_pair's_order": {"agree": 178, "disagree": 4, "too_close_to_tell": 8}}, "all methods": {"on_each_member's_sign": {"agree": 19, "disagree": 1}, "on_each_pair's_order": {"agree": 172, "disagree": 11, "too_close_to_tell": 7}}, "HSE06-D3(BJ) against r²SCAN+rVV10": {"on_each_member's_sign": {"agree": 20, "disagree": 0}, "on_each_pair's_order": {"agree": 180, "disagree": 0, "too_close_to_tell": 10}, "mean_difference": 0.179, "mean_absolute_difference_as_percent_of_the_mean_size": 7.3, "mean_absolute_difference_in_changes_between_members_as_percent_of_their_mean_size": 9.5}, "rev-vdW-DF2 against r²SCAN+rVV10": {"on_each_member's_sign": {"agree": 20, "disagree": 0}, "on_each_pair's_order": {"agree": 181, "disagree": 4, "too_close_to_tell": 5}, "mean_difference": -0.387, "mean_absolute_difference_as_percent_of_the_mean_size": 14.6, "mean_absolute_difference_in_changes_between_members_as_percent_of_their_mean_size": 19.0}, "RPBE against r²SCAN+rVV10": {"on_each_member's_sign": {"agree": 19, "disagree": 1}, "on_each_pair's_order": {"agree": 173, "disagree": 11, "too_close_to_tell": 6}, "mean_difference": -1.24, "mean_absolute_difference_as_percent_of_the_mean_size": 46.8, "mean_absolute_difference_in_changes_between_members_as_percent_of_their_mean_size": 30.3}}}]}